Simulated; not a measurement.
{"formula": "HfRu3B", "space_group": "Pm-3m", "property": "optical response and colour of a metal", "method": {"name": "r²SCAN", "program": "dft", "known_error": "In our tests on 21 metals, its reflectance near 633 nm missed the measured one by 4 percentage points in the median, but by 19 to 28 in copper, TiN and AuAl₂, and in an earlier test by 38 in VN."}, "notes": ["The spectrum is that of independent particles, without local fields or spin–orbit coupling. The free electrons' damping isn't calculated, but taken as 0.1 eV. The transitions between bands are smeared by 0.1 eV, and their lifetimes, which would smooth peaks and dips, are left out.", "A reflectance is a flat surface's at normal incidence, and the colour is that of its mirror reflection in daylight. They and ε are means over polarisations. The film is free-standing and has that mean ε, and the sunlight is AM1.5G. The sphere is far smaller than the wavelength, and a value for a range is a mean over photon energy.", "The lowest plasmon is taken as the first energy at which ε₁ rises through zero with an ε₂ under 2, or under 5 if that zero is sharp. The strongest peak of energy loss can lie far higher. Over 8 eV ε₁ often grazes zero, so the plasmon can be many eV wide, and another zero could have counted. Its energy hasn't been tested against measurement."], "values": {"unscreened_plasma_energy_of_free_electrons_eV": 4.4, "lowest_plasmon_eV": 13.58, "interband_onset_eV": null, "reflectance_percent": {"450 nm": 51, "550 nm": 43, "633 nm": 42, "650 nm": 42}, "permittivity_at_633_nm": {"ε1": 15, "ε2": 12}, "interband_ε2": {"0.5 eV": 41, "0.75 eV": 19, "1 eV": 16, "1.25 eV": 12, "1.5 eV": 8.3, "2 eV": 12, "3 eV": 32, "5 eV": 13}, "colour_CIELAB": {"L*": 72, "a*": 2, "b*": -8, "C*": 8}, "sunlight_absorbed_by_an_opaque_piece_percent": 52, "daylight_through_a_10_nm_film_percent": 28, "absorption_of_a_small_sphere_in_water_um2_per_um3": {"400 to 700 nm": 5.1, "700 to 1350 nm": 6.5}, "mean_interband_ε2_from_800_to_2500_nm": 18}, "structure": {"cell": {"a": 4.091}, "sites": [["Hf", "1a", 0, 0, 0], ["Ru", "3c", 0, 0.5, 0.5], ["B", "1b", 0.5, 0.5, 0.5]], "relaxed_in": "r²SCAN", "starting_structure": "a calculated one, made by putting other elements into a structure from the Materials Project or the Crystallography Open Database and relaxing it with the learned potential PET-OMat"}, "ground_state": {"method": "r²SCAN", "program": "dft", "energy_above_hull_meV_per_atom": 19, "magnetic_order": "none"}, "notes_on_the_results": {"notes": ["The mean ε₁ first rises through zero at 1.14 eV, but with an ε₂ of 15 that is too damped to count as a plasmon. The lowest zero that is sharp, or has little loss, is the plasmon at 13.58 eV.", "Up to 8 eV, the mean ε₂ of the transitions between bands has local peaks of 44 at 0.6 eV and 34 at 3.5 eV. It is already over 1 at 0.3 eV, the lowest energy that is looked at, so no onset is given. A clear window, in which it stays under 1 just above the plasmon, is looked for only where the plasmon lies under 5 eV.", "Between 0.5 and 5 eV, a small sphere of it in water absorbs with its most prominent peak at 1.28 eV, where its cross-section for each volume is 9.0 μm² per μm³ and ε is 2.8 + 12i. By 5 eV that cross-section has risen further, to 41. The sphere's plasmon needs ε₁ near −3.5 and a small ε₂."]}, "run_times": {"this_property": ["r²SCAN single point with independent-particle optics (5 atoms, 864 k-points, 42 empty bands): 95 s on 4 vCPUs (AMD EPYC)."]}}